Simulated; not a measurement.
{"step": "Co(tmeda)Cl2* + H* → Co(tmeda)Cl* + HCl*", "abbreviations": {"tmeda": "tetramethylethylenediamine, C6H16N2"}, "face": "CoSi₂(110)", "about": "Part of a network of reactions for the thermal atomic layer deposition of CoSi2 on itself. The slab was cut from the crystal at rev-vdW-DF2's lattice (a = 5.349 Å), and is 7.6 Å thick, with its lowest 60% of atoms held and Co and Si outermost. In rev-vdW-DF2 its surface energy is 16% above that of the lowest face that was tried, (111), at chemical potentials midway between those of the film's equilibria with its two neighbouring solids. In rev-vdW-DF2's tests of this slab with Cl, CO and an adatom, a finer k-mesh than the energies' moved an energy of adsorption by up to 0.03 eV (1.8%), a wider cell (where the site was the same) by 0.02 eV (1.3%), and more held layers by 0.03 eV (1.8%), where the percentages are of those energies' mean size.", "method": "Plane-wave PAW DFT in our DFT code. rev-vdW-DF2 made the structures and vibrations, from starts that learned potentials proposed, and r²SCAN+rVV10, optB88-vdW and RPBE are single points on those structures. optB88-vdW is close kin to rev-vdW-DF2, so their agreement shows little, and RPBE has no dispersion, so it binds large fragments too weakly. A star marks what is adsorbed. Each fragment is alone in its cell on a clean face, where a film that grows is crowded and rough. Energies are electronic, with no zero-point energy unless they say so. The slab is Co40Si80, with its lowest 72 atoms held, in a cell of 1.62 nm² by 27.5 Å, with a dipole correction. Its k-mesh is 2×2 shifted for structures and 2×2 shifted for energies, which are extrapolated from a Gaussian smearing of 0.2 eV. Each energy had a search for lower electronic states. rev-vdW-DF2's also tested for a magnet, and the other methods have spin only where it found one. Wavenumbers are with the slab held still, so by the reduced mass the stretch of a bond to one of its atoms is too low, by up to about half where that atom is much the lighter. Reactants and products are each at their lowest found, and apart, from runs that aren't among those timed here. For a metal complex that any cycle doses, a whole silane, H2, O2, O3 and N2O, that is only among the forms in which it lands from the gas. Atoms count as bonded within 1.22 times the sum of their covalent radii plus 0.1 Å, and hollows of different stacking aren't told apart.", "search": "The learned potential PET-MAD began 36 scans and 80 guesses with the bonds half made, and refined the lowest. Another learned potential climbed from 32 copies of the lowest tops. DFT tried 1 of the lowest paths, and a lower one may exist. Moves between sites and conformers are taken to be faster than the step. One calculator jumped between all these structures, which is the likely cause of any warning on its trajectory's energy.", "known_errors": ["Against 15 barriers of small molecules on Ru, Rh, Ir and NiAl, derived from measurements (three are those of functionals that match molecular beams, one of them RPBE), the mean absolute error was 0.41 eV (46% of the mean size) in rev-vdW-DF2, 0.50 (55%) in r²SCAN+rVV10, 0.35 (39%) in optB88-vdW and 0.16 (18%) in RPBE. On average rev-vdW-DF2 put the 7 from the gas 0.56 eV (77%) too low, the 5 splittings on the surface 0.29 eV (31%) too low and the 3 recombinations 0.28 eV (22%) too high. In rev-vdW-DF2, 29 differences between them of over 0.2 eV (0.87 on average) were 58% off, and 86% had the right sign. So rev-vdW-DF2 missed our pass mark (0.2 eV and 25%, with differences under 50% off and 85% right in sign). RPBE met it. Trends between faces are barely tested. No measured case had a halogen, a precursor or a large ligand, or was on Mo or a silicide.", "In all 26 whole reactions that were checked against tabulated enthalpies (of metal halides, carbonyls and RuO₄), all four methods put the way from the gaseous precursor to the film too far uphill, by a mean 1.6 to 1.9 eV a molecule (47% to 57% of the mean size). Their spread doesn't show this error, and how it's shared among the steps is unknown.", "A random 162 steps were searched again on PET-MAD alone, about three times as hard and from another seed. In rev-vdW-DF2 its top was over 0.1 eV lower (about 14% of a typical barrier) in 24, and that much higher in 11. Only 10 of the lower ones were converged saddles that lead to the products, and those were at most 0.5 eV lower.", "As a test of the program alone, VASP made r²SCAN+rVV10 single points on the same structures for 1099 steps of smaller fragments without spin. Its barriers differed from our DFT code's by a mean 0.004 eV (0.6% of their mean size), and by at most 0.03."], "outcome": "On the lowest proposed path DFT couldn't converge this step's saddle, so the barrier is only an estimate, which may be too high or too low. The top is no stationary point: DFT relaxed it with its reacting coordinates held where PET-MAD's path was highest, and with springs on any other bond within the adsorbate that was about to part. ", "reaction_energy_eV": {"rev-vdW-DF2": 0.44, "r²SCAN+rVV10": 0.6, "optB88-vdW": 0.46, "RPBE": 0.07, "range": "0.53 eV, 135% of their mean size (0.16 eV without RPBE)", "signs": "agree"}, "in_rev-vdW-DF2": {"apart": {"Co(tmeda)Cl2*": "Co to 2 Si; Cl to 1 Co (×2)", "H*": "H to 1 Co and 1 Si", "Co(tmeda)Cl*": "Co to 2 Co and 2 Si; Cl to 1 Co", "HCl*": "Cl to 1 Co"}, "at_the_top": {"bonds_to_the_slab_Å": {"Co1–Si(s)": [2.32, 2.32], "Cl26–Co(s)": [2.32]}, "own_bonds_Å": {"Co1–N6": 2.16, "C2–N6": 1.47, "N6–C7": 1.48, "N6–C11": 1.49, "C11–C14": 1.51, "Co1–N17": 2.15, "C14–N17": 1.48, "N17–C18": 1.48, "N17–C22": 1.48, "Co1–Cl26": 2.38, "Cl27–H28": 1.29}, "bader_charge_e": -0.06, "bader_charges_e": {"Co1": 0.42, "C2": 0.29, "N6": -0.95, "C7": 0.29, "C11": 0.3, "C14": 0.31, "N17": -0.95, "C18": 0.29, "C22": 0.29, "Cl26": -0.56, "Cl27": -0.34}, "work_function_eV": {"clean": 5.1, "with_it": 3.99}, "d_band_centre_of_the_bonded_atoms_when_clean_eV": -1.15, "moment_of_the_cell_μB": 1.85, "largest_move_of_a_slab_atom_Å": 0.16, "wavenumbers_cm-1": "288i 271i 19i 35 46 56 58 60 93 94 102 119 140 177 190 196 212 213 228 237 250 268 278 302 308 366 393 437 447 457 478 581 761 788 922 940 983 996 1006 1030 1050 1078 1081 1108 1143 1167 1195 1221 1224 1264 1272 1335 1371 1389 1390 1411 1415 1420 1423 1426 1430 1439 1440 1441 1447 1452 1460 2646 2889 2891 2896 2899 2900 2918 2980 2984 2991 2991 2995 3004 3031 3041 3046 3053"}}, "notes": ["Whatever has over nine atoms other than H is in a wider cell than the rest. Each energy is taken against its own cell's clean slab."], "run_times": ["a search for a fragment's poses with the learned potential PET-MAD (147 atoms): 3,874 s on 16 vCPUs (Intel Xeon).", "a search for a step's saddles with the learned potential PET-MAD (148 atoms): 7,064 s on 16 vCPUs (AMD EPYC).", "rev-vdW-DF2 search for a saddle and its ends in our DFT code, with the learned potential PET-MAD choosing the steps (148 atoms): 17,272 s on 16 vCPUs (Intel Xeon).", "rev-vdW-DF2 relaxation of a slab in our DFT code (120 atoms): 55 s on 16 vCPUs (AMD EPYC).", "rev-vdW-DF2 single point on a slab in our DFT code, with a search for lower electronic states, 3 runs (120 to 148 atoms): 70 to 503 s each on 16 vCPUs (AMD EPYC, Intel Xeon).", "r²SCAN+rVV10 single point on a slab in our DFT code, with a search for lower electronic states, 2 runs (120 to 148 atoms): 239 to 804 s each on 16 vCPUs (AMD EPYC).", "optB88-vdW single point on a slab in our DFT code, with a search for lower electronic states, 2 runs (120 to 148 atoms): 33 to 763 s each on 16 vCPUs (AMD EPYC).", "RPBE single point on a slab in our DFT code, with a search for lower electronic states, 2 runs (120 to 148 atoms): 49 to 431 s each on 16 vCPUs (AMD EPYC, Intel Xeon).", "searches for saddles and their ends with a learned potential, and not DFT (148 atoms): 12 s on one shared H100.", "rev-vdW-DF2 force constants of an adsorbate by finite differences in our DFT code, 5 runs (148 atoms): 1,621 to 4,789 s each on 16 vCPUs (AMD EPYC, Intel Xeon)."]}